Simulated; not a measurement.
{"formula": "KGdCoO3", "space_group": "Cmcm", "property": "relaxed structure and formation energy", "method": {"name": "r²SCAN+U (U = 2.3 eV on Co)", "program": "dft", "known_error": "On oxides and halides with a U in our tests, it missed measured formation enthalpies by 0.03 eV per atom and volumes by 1% on average. Its competing phases and elements may have used any of our builds. Put on one zero, their energies agreed within 0.13 meV per atom in nine of ten, but about one magnetic run in fifty ended in another state."}, "notes": ["A learned potential took the relaxation's first steps, and DFT finished it. No distortion of lower symmetry was looked for, except any that an order of spins or orbitals brings, so the crystal may be unstable against one.", "The hull is built from a list of measured and predicted phases of these elements, in the same method. Most of those were relaxed by a learned potential and then loosely by DFT, which in a few left the potential's cell as it was.", "The energies of the metals with a U, and of O₂, F₂ and Cl₂, each have a shift that is fitted to measured formation enthalpies.", "A label such as O1 counts that element's sites, in the structure's order.", "The formation energy is relative to bcc K, ferromagnetic hcp Gd, Co's fitted energy and O₂'s fitted energy.", "Our list of phases has no other structure of this formula, so none was compared.", "In our tests on oxides, the gap in r²SCAN with a U missed measured ones by 0.5 eV on average, and was about as often too wide as too narrow.", "r²SCAN+U can choose the wrong magnetic order, or give one to a crystal that really has none."], "caution": "Some of these results are doubtful; see the notes after them.", "values": {"formation_energy_eV_per_atom": -2.294, "energy_above_hull_meV_per_atom": 111, "band_gap_eV": 1.48, "gap_is_direct": true, "least_direct_gap_eV": 1.48, "density_g_per_cm3": 5.04, "volume_Å3_per_atom": 16.65, "magnetic_order": "ferrimagnetic", "kind_of_order_is_decided_in_this_method": false, "net_moment_μB_per_formula_unit": 4.0, "dimensions_of_bonding": 3, "is_polar": false, "nearest_neighbours_Å": {"Co–O": 1.91, "Gd–O": 2.31, "K–O": 2.86}, "neighbours": {"K": "8 O (2 at 2.86, 4 at 3.11 and 2 at 3.30 Å) and 3 Co (2 at 3.26 and 1 at 3.27 Å) [1 more O at 3.77 Å]", "Gd": "6 O (4 at 2.31 and 2 at 2.40 Å) [GdO₆ octahedron, angles 79 to 101°]", "Co": "4 O (2 at 1.91 and 2 at 2.06 Å) [CoO₄ tetrahedron, angles 103 to 127°]", "O1": "2 Co at 2.06 Å (120° apart), 2 Gd at 2.40 Å and 2 K at 2.86 Å", "O2": "1 Co at 1.91 Å, 2 Gd at 2.31 Å and 3 K (2 at 3.11 and 1 at 3.30 Å)"}, "shortest_distances_of_other_pairs_Å": {"Gd–Co": 2.98, "K–K": 3.55, "Gd–Gd": 3.55, "Co–Co": 3.55, "K–Gd": 3.98}, "lowest_mixture_of_other_formulas": [{"formula": "KGdO2", "space_group": "R-3m", "share_of_atoms": 0.667, "formation_energy_eV_per_atom": -2.991, "structure_is_from": "the Materials Project"}, {"formula": "CoO", "space_group": "P6_3mc", "share_of_atoms": 0.333, "formation_energy_eV_per_atom": -1.233, "structure_is_from": "the Materials Project"}], "energy_above_that_mixture_meV_per_atom": 111}, "structure": {"cell": {"a": 3.555, "b": 12.005, "c": 9.363}, "sites": [["K", "4c", 0, 0.2686, 0.25], ["Gd", "4a", 0, 0, 0], ["Co", "4c", 0, 0.5407, 0.25], ["O", "4c", 0, 0.9548, 0.25], ["O", "8f", 0, 0.3888, 0.5669]], "relaxed_in": "r²SCAN+U (U = 2.3 eV on Co)", "before_relaxation": {"source": "a calculated one from the Open Quantum Materials Database", "space_group": "Cmcm", "cell": {"a": 3.532, "b": 11.728, "c": 9.213}, "sites": [["K", "4c", 0, 0.2728, 0.25], ["Gd", "4a", 0, 0, 0], ["Co", "4c", 0, 0.5477, 0.25], ["O", "4c", 0, 0.9564, 0.25], ["O", "8f", 0, 0.3835, 0.5625]]}}, "notes_on_the_results": {"notes": ["Through its 6 O, Gd shares edges with 2 Gd and 4 Co, and corners with 2 Gd (Gd–O–Gd 154°). Through its 4 O, Co shares edges with 4 Gd, and corners with 2 Co (Co–O–Co 120°). That count leaves out K.", "The CoO in the mixture lies 4 meV per atom below its usual form, which is in space group Fm-3m (COD 1533087).", "The magnetic order is undecided, since the lowest states are too close to rank with confidence.", "Occupations of the d shells' natural orbitals, out of 1 for each spin, with U = 2.3 eV on Co: Co, majority 0.99 × 4, 0.98 and minority 0.99, 0.97, 0.17, 0.14, 0.09.", "The electrons with a U may settle in several states, and this is the lowest that a search found in this cell.", "The band gap is direct, at the zone-boundary point k = (0.5, 0.5, 0). Both edges of the gap belong to the majority spin. Here k is in the reciprocal axes of the conventional cell."]}, "run_times": {"relaxation_and_ground_state": ["The learned potential PET-OMat, first guess at the structure, which DFT may not use (12 atoms): 13 s on 4 vCPUs (AMD EPYC).", "r²SCAN+U single point, 17 runs (spin-polarised): from 13 s (12 atoms, 24 k-points, light settings) to 59 s (12 atoms, 192 k-points) on 4 vCPUs (Intel Xeon), summing to 8.3 min.", "r²SCAN+U single point, 4 runs (24 atoms, spin-polarised): from 18 s (40 k-points, light settings) to 52 s (96 k-points) on 16 vCPUs (Intel Xeon), summing to 1.9 min.", "r²SCAN+U search for the lowest filling of the orbitals, 2 runs (12 atoms, 12 k-points, spin-polarised, light settings): 20 to 63 s each on 4 vCPUs (Intel Xeon).", "r²SCAN+U relaxation, 3 runs (spin-polarised, 5 steps): from 18 s (12 atoms, 81 k-points) to 50 s (24 atoms, 96 k-points) on 16 vCPUs (Intel Xeon), summing to 1.8 min.", "r²SCAN+U single point with band energies, 2 runs (12 atoms, 192 k-points, spin-polarised): 16 s (bands at 15 k-points) and 24 s (bands at 83 k-points) on 16 vCPUs (Intel Xeon).", "Together these used 1.8 vCPU-hours."]}}